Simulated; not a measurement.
{"formula": "CH4N8O4", "space_group": "Pc", "property": "band gap", "method": {"name": "HSE06, without phonons or spin–orbit coupling, but for the values that name the coupling", "program": "dft", "known_error": "In our tests on crystals of molecules or rare-gas atoms, HSE06's gap was 2 to 4.6 eV narrower than our G₀W₀'s and 3.8 narrower than one measured band gap, though 0.3 above one edge of absorption."}, "notes": ["Coordinates of k are in the reciprocal axes of the conventional cell."], "structure": {"cell": {"a": 4.507, "b": 9.402, "c": 8.915, "beta": 119.33}, "sites": [["C", "2a", 0.0002, 0.2215, 0.0004], ["H", "2a", 0.0944, 0.1989, 0.2624], ["H", "2a", 0.1575, 0.3688, 0.8872], ["H", "2a", 0.3044, 0.3913, 0.1081], ["H", "2a", 0.7535, 0.1334, 0.7462], ["O", "2a", 0.1074, 0.2334, 0.6802], ["O", "2a", 0.2627, 0.1877, 0.491], ["O", "2a", 0.3929, 0.4661, 0.3255], ["O", "2a", 0.7174, 0.4475, 0.601], ["N", "2a", 0.0737, 0.2501, 0.5364], ["N", "2a", 0.168, 0.3346, 0.9976], ["N", "2a", 0.6438, 0.4154, 0.454], ["N", "2a", 0.6733, 0.0299, 0.9266], ["N", "2a", 0.7773, 0.0514, 0.085], ["N", "2a", 0.8077, 0.132, 0.8713], ["N", "2a", 0.8288, 0.3277, 0.4075], ["N", "2a", 0.9798, 0.1678, 0.135]], "relaxed_in": "r²SCAN+rVV10", "starting_structure": "a measured one from the Crystallography Open Database"}, "values": {"band_gap_eV": 4.11, "gap_type": "indirect, but nearly direct", "valence_top_at": "zone-boundary point k = (0.5, 0.5, 0)", "conduction_bottom_at": "zone-boundary point k = (0.5, 0, 0)", "least_direct_gap_eV": 4.13, "least_direct_gap_at": "zone-boundary point k = (0.5, 0, 0)", "band_gap_with_spin_orbit_eV": 4.11}, "ground_state": {"method": "r²SCAN+rVV10", "program": "dft", "energy_above_hull_meV_per_atom": 574, "band_gap_eV": 3.08, "magnetic_order": "none"}, "notes_on_the_results": {"notes": ["Spin–orbit coupling doesn't change the gap in r²SCAN on this structure, and so is taken not to change HSE06's."]}, "run_times": {"this_property": ["HSE06 single point with band energies (34 atoms, 20 k-points, bands at 7 k-points): 34 s on 16 vCPUs (Intel Xeon).", "r²SCAN single point (34 atoms, 36 k-points): 11 s on 4 vCPUs (AMD EPYC).", "r²SCAN single point (34 atoms, 120 k-points): 22 s on 16 vCPUs (Intel Xeon).", "r²SCAN single point with band energies, 3 runs (34 atoms, 36 k-points): from 12 s (bands at 92 k-points) to 22 s (bands at 15 k-points) on 16 vCPUs, summing to 56 s.", "r²SCAN+SOC single point with band energies (34 atoms, 36 k-points, with a search for the band edges over many further k-points): 1.9 min on 16 vCPUs (Intel Xeon).", "Together these used 61 vCPU-minutes.", "Of these, the runs added for a study of the band edges with spin–orbit coupling (methods run: r²SCAN, r²SCAN+SOC) used 52 vCPU-minutes.", "A calculation may also rest on runs that weren't added for it."]}}